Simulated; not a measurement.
{"formula": "ScRu5Ga6", "space_group": "Immm", "property": "Mössbauer parameters", "of": {"nucleus": "99Ru"}, "method": {"name": "r²SCAN", "program": "dft", "known_error": "In our tests its isomer shifts missed 11 measured ones by 0.06 mm/s on average, of a range of 1.9."}, "notes": ["The parameters are for atoms at rest. Velocities are for the γ ray of 89.4 keV. The coupling is eQVzz, for the excited level's tabulated quadrupole moment Q of +231 mb (Stone, IAEA, INDC(NDS)-0833, 2021). A site's number counts its element's sites in the structure's order.", "The isomer shift is against Ru metal, from the density at the nucleus by a straight line that is fitted to the measured shifts of 11 sites. Four of those are complex ions, which we calculated in salts of our own choice. We haven't compared this nucleus's calculated couplings with measured ones."], "values": {"sites": {"Ru1": {"isomer_shift_mm_per_s": -0.53, "quadrupole_coupling_mm_per_s": -0.23, "Vzz_1e21_V_per_m2": -3.0, "asymmetry": 0.23, "Vzz_axis": "along a"}, "Ru2": {"isomer_shift_mm_per_s": -0.67, "quadrupole_coupling_mm_per_s": -0.07, "Vzz_1e21_V_per_m2": -0.85, "asymmetry": 0.69, "Vzz_axis": "along b"}, "Ru3": {"isomer_shift_mm_per_s": -0.59, "quadrupole_coupling_mm_per_s": 0.18, "Vzz_1e21_V_per_m2": 2.29, "asymmetry": 0.46, "Vzz_axis": "along b"}}, "mean_isomer_shift_mm_per_s": -0.61}, "structure": {"cell": {"a": 4.294, "b": 6.149, "c": 12.845}, "sites": [["Sc", "2a", 0, 0, 0], ["Ru", "2d", 0.5, 0, 0.5], ["Ru", "4i", 0, 0, 0.3315], ["Ru", "4j", 0.5, 0, 0.1507], ["Ga", "4h", 0, 0.2196, 0.5], ["Ga", "8l", 0, 0.2664, 0.1773]], "relaxed_in": "r²SCAN", "starting_structure": "a calculated one from the Alexandria database"}, "ground_state": {"method": "r²SCAN", "program": "dft", "energy_above_hull_meV_per_atom": 48, "magnetic_order": "none"}, "notes_on_the_results": {"notes": ["By Löwdin's projections, Ru1's d orbitals hold 7.57 electrons, and dxy + dx²−y² − (dxz + dyz)/2 − dz² is +0.07, with z along the axis of Vzz; Ru2's d orbitals hold 7.56 electrons, and dxy + dx²−y² − (dxz + dyz)/2 − dz² is −0.01, with z along the axis of Vzz; Ru3's d orbitals hold 7.54 electrons, and dxy + dx²−y² − (dxz + dyz)/2 − dz² is +0.13, with z along the axis of Vzz. These counts move charge from anions to cations, so they compare only between sites with like neighbours, and to about 0.03 electron. A positive imbalance makes Vzz more positive, but uneven p orbitals, which aren't counted, often outweigh it."]}, "run_times": {"this_property": ["r²SCAN single point with electric field gradients, 2 runs (12 atoms): 11 s (540 k-points) and 19 s (1,125 k-points) on 16 vCPUs (AMD EPYC).", "r²SCAN single point (12 atoms, 540 k-points): 15 s on 16 vCPUs (AMD EPYC).", "Together these used 12 vCPU-minutes."]}}